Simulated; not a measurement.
{"formula": "NaPm(SeO4)2", "space_group": "I-4m2", "property": "orbital make-up of the electronic states", "method": {"name": "r²SCAN, with Löwdin's projections of the states", "program": "our DFT code", "known_error": "In our tests on 61 crystals, our DFT code and VASP agreed within 0.05 eV on a centre and 1 point on a share nine times in ten, but another choice of orbitals often changes a share by 10 to 60% of itself, and typically moves a centre by 0.1 eV, or by 0.3 for an early metal's d and 0.7 for a metal's p."}, "notes": ["Our DFT code projects the states on free atoms' orbitals, made orthogonal by Löwdin's method, and our own script averages over energy, so counts and shares are approximate.", "A shell's centre is the mean energy of the middle 80% of its filled states, over all its element's atoms, and its marks are the means around their 10% and 90% points. Its count includes its share of the bonds, so a formally empty shell has one too.", "What a shell has below the lowest energy that is counted, as in the 2s bands of N, O and F, is left out, so its count can be short.", "Energies are from the valence-band top, and states are counted down to −12 eV. A shell may have gaps between its marks, so its centre is a mean and needn't be a level. Weight in a distant band can pull a mark far out, and the centre too.", "The shares of the highest filled and the lowest empty state are means over any states that are degenerate with them. Those within 0.3 eV can differ, since a flatter band nearby can outweigh that state.", "The d shell of Pm is wide enough to take in part of the neighbours' states, so its weight in the filled states can be too high.", "These states are calculated without spin–orbit coupling, which would split Se 4p.", "The remaining notes are on the crystal's structure and ground state.", "Pm is calculated as trivalent, with its 4f electrons held in the core, so their moment and levels are left out. Its PAW file is pslibrary's, regenerated with an added f projector that was set by agreement with VASP.", "The gap in r²SCAN is usually too narrow, but the 4f levels that are left out, above all Pr's and Tb's, can really lie inside a wide gap, and make the real one narrower still."], "caution": "Some of these results are doubtful; see the notes after them.", "structure": {"cell": {"a": 7.238, "c": 6.359}, "sites": [["Na", "2a", 0, 0, 0], ["Pm", "2c", 0, 0.5, 0.25], ["Se", "2b", 0, 0, 0.5], ["Se", "2d", 0, 0.5, 0.75], ["O", "8i", 0.18, 0, 0.6566], ["O", "8i", 0.3232, 0, 0.0868]], "relaxed_in": "r²SCAN", "starting_structure": "a calculated one from the Alexandria database"}, "values": {"filled_shells": {"Pm 5d": {"electrons_per_atom": 1.1, "centre_eV": -3.06, "lower_mark_eV": -6.6, "upper_mark_eV": -0.8}, "Se 4p": {"electrons_per_atom": 1.4, "centre_eV": -5.17, "lower_mark_eV": -5.7, "upper_mark_eV": -4.0}, "O 2p": {"electrons_per_atom": 4.9, "centre_eV": -1.97, "lower_mark_eV": -5.5, "upper_mark_eV": -0.3}}, "shares_within_0.3_eV_of_the_valence_band_top_percent": {"O 2p": 98, "the rest": 1}, "shares_within_0.3_eV_of_the_conduction_band_bottom_percent": {"O 2p": 30, "Pm 5d": 7, "the rest": 63}, "shares_of_the_highest_filled_state_percent": {"O 2p": 99, "the rest": 1}, "shares_of_the_lowest_empty_state_percent": {"O 2p": 27, "Pm 5d": 7, "the rest": 66}}, "ground_state": {"method": "r²SCAN", "program": "our DFT code", "energy_above_hull_meV_per_atom": 0, "magnetic_order_without_4f_moments": "none"}, "notes_on_the_results": {"notes": ["The rest of the states lies in shells that aren't named, such as most elements' outer s, or in no orbital, as between the atoms. At the conduction-band bottom it is so large that the named shells are a poor description. Most metals' empty p shells aren't projected on, so their neighbours' counts and shares take in part of that weight."]}, "run_times": {"this_property": ["Our DFT code, r²SCAN single point with density of states (12 atoms, 6×6×6 k-mesh, 12×12×12 k-mesh for the density of states): 16 s on 16 vCPUs (AMD EPYC)."]}}